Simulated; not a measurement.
{"formula": "Mo3Sb7", "space_group": "Im-3m", "property": "sound speeds, the Debye temperature, and rough estimates of the thermal conductivity", "method": {"name": "Christoffel's equation for sound, starting from the crystal as relaxed in optB86b-vdW", "program": "VASP 6.6.1", "run_in": "optB86b-vdW", "by_quantity": ["Debye temperature, longitudinal speed of sound, transverse speed of sound: optB86b-vdW, from the elastic constants"], "in_general": "The elastic constants, from strained cells in the ground state's own method, give the speeds and the Debye temperature. Cahill's model gives the conductivity of a glass, and Slack's formula a rough one for the crystal, with no scattering calculated and the anharmonicity guessed from Poisson's ratio. In our test on 51 measured crystals, with r²SCAN's elastic constants, Slack's was typically off by a factor of 2.6, either way. The ground state's own program gives the stresses. Our own scripts fit the elastic constants to them, and apply the published formulas."}, "values": {"longitudinal_sound_speed_of_a_polycrystal_in_km/s": 4.69, "shear_sound_speed_of_a_polycrystal_in_km/s": 2.54, "Debye_mean_of_the_sound_speeds_in_km/s": 2.83, "highest_sound_speed_in_any_direction_in_km/s": 4.82, "lowest_sound_speed_in_any_direction_in_km/s": 2.3, "acoustic_impedance_of_a_polycrystal_in_MRayl": 39.9, "Debye_temperature_from_the_elastic_constants_in_K": 300, "least_lattice_thermal_conductivity_at_300_K_by_Cahill's_model_in_W/(m_K)": 0.64, "lattice_thermal_conductivity_at_300_K_by_Slack's_formula_in_W/(m_K)": null}, "structure": {"cell": {"a": 9.616}, "sites": [["Mo", "12e", 0.3425, 0, 0], ["Sb", "12d", 0.25, 0, 0.5], ["Sb", "16f", 0.1612, 0.1612, 0.1612]], "relaxed_in": "optB86b-vdW", "starting_structure": "a calculated one from the Alexandria database"}, "notes_on_the_results": {"notes": ["Sound, from the elastic constants by VASP's optB86b-vdW: in a polycrystal 4.69 km/s lengthwise and 2.54 in shear, from a bulk modulus of 114 GPa, a shear modulus of 55.0 GPa and a density of 8.52 g/cm³. Its acoustic impedance is 39.9 MRayl.", "The three waves' speeds in km/s are 4.52, 2.72 and 2.72 along a. Over all directions they range from 2.30 to 4.82.", "Debye temperature: 300 K, from a mean speed of 2.83 km/s, which is over the single crystal's directions and weights the slowest waves most.", "Cahill's model gives 0.64 W/(m K) at 300 K for the conductivity that its lattice would have as a glass, which is roughly the least that it could have.", "In optB86b-vdW it is a metal, whose electrons carry and scatter heat, so Slack's estimate is left out."]}, "run_times": {"this_calculation": ["The learned potential PET-OMat, finite-difference Hessian to precondition DFT's relaxation, 2 runs (20 atoms): 9 to 10 s each on 4 vCPUs (AMD EPYC).", "VASP, optB86b-vdW relaxation in a fixed cell for the elastic constants, 2 runs (20 atoms, 7×7×7 k-mesh): 43 min (5 steps) and 1.9 h (10 steps) on 32 vCPUs (AMD EPYC).", "Together these used 85 vCPU-hours."]}}